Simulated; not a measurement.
{"material": "amorphous Ga₀.₇Sc₀.₃O₁.₂₉N₀.₁₄ on Si", "family": "amorphous insulators on silicon, germanium and other cubic channels", "design": {"channel": "Si", "host": "Ga", "guest": "Sc", "share": 0.3, "nitrogen": 0.1}, "what": "one cell of amorphous Ga₀.₇Sc₀.₃O₁.₂₉N₀.₁₄", "formula": "Ga34Sc15N7O63", "method": "Quenched from the melt with the learned potential PET-MAD, which also gave the vibrations, and relaxed with its cell in r²SCAN (our DFT code). The gap with vibrations is from one snapshot, so its difference from the gap at rest is noisy. A gap is at Γ. It passes over one filled level for every 20 anions, and up to as many empty ones that are spread over fewer than ten atoms. The optical permittivity is from r²SCAN in VASP.", "check_against_measurements": {"summary": "This method failed its check, against internal photoemission from one group on 12 channels and photoemission from seven groups on silicon. Between channels, a change in the insulator's conduction edge over the channel's valence edge was 0.68 eV off (root mean square), where 0.5 was allowed and predicting no change gives 0.70. A change of insulator was 0.69 eV off for electrons, against 0.64, and 0.87 for holes, against 0.92. Without silica, both were about twice as far off as predicting no change. Against internal photoemission, the conduction edges of insulators other than silica lay 0.5 eV too low on silicon, on average, and 0.5 eV too high on germanium. Barriers for holes were 0.7 eV too high on average, and Al₂O₃'s and HfO₂'s on silicon 0.9 to 2.3 eV too high. Nine of the alloy channels weren't compared, SiGe among them. The channel's gap, which the barrier for electrons subtracts, is unchecked, as are the density, the permittivity and the bonds.", "properties": {}}, "caveats": ["By our own rule, a cell is partly crystallised if its cations' strongest Bragg peak is over half a perfect crystal's. Glassy ones have 0.15 to 0.4 of it, and some lie between.", "The hybrid's gaps of these glasses can miss those of real films by about 2 eV either way. Silica's is 9.9 eV against a measured 8.9 (Afanas'ev and Stesmans, 2000)."], "quench_ps": 13.8, "partly_crystallised": false, "density_g_cm3": 4.558, "optical_permittivity_zz": 3.796, "gap_ev": {"r2scan": 3.053, "hse06": 4.025, "dielectric_dependent_pbe0": 4.877, "dielectric_dependent_pbe0_with_vibrations": 4.946}, "cations": {"Ga": {"anions_around": 4.324, "median_bond_angstrom": 1.888}, "Sc": {"anions_around": 6.0, "median_bond_angstrom": 2.134}}, "largest_force_left_ev_angstrom": 0.022, "structure_from_learned_potential": {"lattice_angstrom": [[11.491, 0.0, 0.0], [0.0, 11.491, 0.0], [0.0, 0.0, 11.491]], "sites_fractional": [["O", 0.9748, 0.0811, 0.8287], ["O", 0.8043, 0.3768, 0.4668], ["Sc", 0.0626, 0.5013, 0.9374], ["O", 0.3117, 0.5712, 0.189], ["Ga", 0.9725, 0.9535, 0.727], ["Ga", 0.6581, 0.7228, 0.3192], ["Ga", 0.1286, 0.0143, 0.9039], ["Ga", 0.1749, 0.6621, 0.7638], ["O", 0.7957, 0.6891, 0.2442], ["Sc", 0.8405, 0.6144, 0.0956], ["O", 0.1281, 0.2896, 0.17], ["Ga", 0.6087, 0.9615, 0.7971], ["Sc", 0.8611, 0.0096, 0.9961], ["O", 0.6797, 0.8749, 0.3667], ["Ga", 0.6384, 0.2087, 0.9087], ["Sc", 0.9342, 0.7808, 0.2993], ["Ga", 0.2447, 0.2271, 0.6018], ["O", 0.5157, 0.6751, 0.2482], ["O", 0.9136, 0.6306, 0.9222], ["Ga", 0.1572, 0.2648, 0.0116], ["O", 0.9599, 0.7192, 0.4629], ["Ga", 0.0166, 0.4008, 0.2092], ["O", 0.1546, 0.2697, 0.7236], ["Ga", 0.8368, 0.4386, 0.61], ["O", 0.8988, 0.3419, 0.7299], ["O", 0.3733, 0.2242, 0.3138], ["Ga", 0.413, 0.3201, 0.4414], ["Sc", 0.603, 0.459, 0.9847], ["O", 0.0904, 0.5091, 0.3054], ["O", 0.1267, 0.7612, 0.3169], ["O", 0.5321, 0.6763, 0.6327], ["O", 0.6786, 0.6038, 0.4274], ["O", 0.9946, 0.7361, 0.1321], ["Ga", 0.7592, 0.9978, 0.251], ["O", 0.7548, 0.7916, 0.5912], ["O", 0.6258, 0.0139, 0.6437], ["O", 0.1532, 0.4954, 0.7721], ["O", 0.2912, 0.9698, 0.9089], ["O", 0.9203, 0.9845, 0.5805], ["Ga", 0.4836, 0.9936, 0.1971], ["Ga", 0.4465, 0.5271, 0.2759], ["Ga", 0.8638, 0.2502, 0.3886], ["Sc", 0.3122, 0.3608, 0.8129], ["Sc", 0.3935, 0.5929, 0.5749], ["N", 0.2139, 0.1034, 0.5076], ["O", 0.2344, 0.614, 0.4946], ["O", 0.3806, 0.2385, 0.6929], ["O", 0.63, 0.2781, 0.0572], ["Ga", 0.6437, 0.4396, 0.429], ["N", 0.8896, 0.3033, 0.2323], ["Ga", 0.2229, 0.8827, 0.2602], ["Ga", 0.3891, 0.0983, 0.9398], ["Sc", 0.4736, 0.6656, 0.8175], ["O", 0.008, 0.5192, 0.1009], ["O", 0.2653, 0.7897, 0.1385], ["O", 0.1411, 0.6703, 0.9257], ["O", 0.2644, 0.3542, 0.5027], ["O", 0.5112, 0.1992, 0.51], ["Ga", 0.3582, 0.4908, 0.0441], ["Ga", 0.6525, 0.8393, 0.0284], ["O", 0.661, 0.4564, 0.6017], ["Sc", 0.0329, 0.0188, 0.4449], ["O", 0.0997, 0.1116, 0.0303], ["Ga", 0.6786, 0.6475, 0.5817], ["O", 0.7078, 0.6934, 0.0007], ["O", 0.4194, 0.4829, 0.7082], ["O", 0.5091, 0.8381, 0.8383], ["O", 0.4227, 0.1086, 0.0959], ["O", 0.137, 0.9551, 0.7401], ["Ga", 0.3525, 0.8727, 0.7909], ["O", 0.7647, 0.1229, 0.4333], ["N", 0.6289, 0.3222, 0.3085], ["O", 0.725, 0.9038, 0.892], ["Ga", 0.4143, 0.7304, 0.1245], ["Ga", 0.7402, 0.336, 0.1807], ["O", 0.6282, 0.5743, 0.8296], ["O", 0.0721, 0.7042, 0.6504], ["Ga", 0.5759, 0.4462, 0.7352], ["O", 0.6507, 0.3513, 0.838], ["O", 0.5104, 0.8638, 0.1004], ["N", 0.6086, 0.0823, 0.2485], ["O", 0.0115, 0.9099, 0.9586], ["O", 0.7899, 0.1597, 0.9172], ["Ga", 0.4874, 0.117, 0.6632], ["Ga", 0.0546, 0.3869, 0.7014], ["O", 0.8735, 0.0821, 0.1507], ["Sc", 0.0236, 0.1465, 0.2022], ["Ga", 0.0165, 0.756, 0.9723], ["Ga", 0.9156, 0.231, 0.8486], ["Ga", 0.6182, 0.1722, 0.3867], ["O", 0.0067, 0.1788, 0.3903], ["N", 0.5287, 0.1031, 0.844], ["O", 0.0217, 0.3253, 0.9261], ["Sc", 0.5034, 0.2478, 0.18], ["Ga", 0.1229, 0.7323, 0.4923], ["O", 0.4353, 0.6338, 0.9962], ["O", 0.362, 0.9615, 0.3042], ["Ga", 0.233, 0.9752, 0.6066], ["O", 0.7394, 0.4744, 0.097], ["N", 0.4677, 0.4755, 0.4298], ["O", 0.9048, 0.812, 0.765], ["O", 0.1456, 0.0255, 0.2807], ["O", 0.9017, 0.9446, 0.3411], ["Ga", 0.2815, 0.0986, 0.3581], ["Sc", 0.1423, 0.4712, 0.4609], ["O", 0.2862, 0.2209, 0.9222], ["O", 0.1605, 0.8861, 0.4967], ["O", 0.4414, 0.4144, 0.9214], ["Sc", 0.7497, 0.9514, 0.5179], ["O", 0.7655, 0.905, 0.1159], ["O", 0.3804, 0.9814, 0.6698], ["Ga", 0.9116, 0.728, 0.6188], ["Sc", 0.1445, 0.6383, 0.1876], ["Sc", 0.7783, 0.6991, 0.8365], ["O", 0.0068, 0.451, 0.5644], ["O", 0.2184, 0.4312, 0.9892], ["O", 0.8215, 0.5954, 0.6685], ["O", 0.4759, 0.4287, 0.1466], ["N", 0.3202, 0.7208, 0.7348]]}, "structure_after_r2scan": {"lattice_angstrom": [[11.34, -0.09, 0.088], [-0.09, 11.496, -0.024], [0.088, -0.024, 11.601]], "sites_fractional": [["O", 0.9735, 0.0826, 0.8263], ["O", 0.8054, 0.3788, 0.4648], ["Sc", 0.0621, 0.5019, 0.9371], ["O", 0.3126, 0.5717, 0.1871], ["Ga", 0.9686, 0.9543, 0.7272], ["Ga", 0.6578, 0.7231, 0.3213], ["Ga", 0.1269, 0.0157, 0.9003], ["Ga", 0.1714, 0.6642, 0.7625], ["O", 0.7963, 0.6886, 0.2454], ["Sc", 0.8411, 0.6168, 0.0968], ["O", 0.1287, 0.2912, 0.1661], ["Ga", 0.6109, 0.9651, 0.8008], ["Sc", 0.8636, 0.0139, 0.998], ["O", 0.6791, 0.8762, 0.3659], ["Ga", 0.6379, 0.2111, 0.9102], ["Sc", 0.9349, 0.7827, 0.301], ["Ga", 0.2468, 0.2271, 0.6057], ["O", 0.5165, 0.6741, 0.2485], ["O", 0.9168, 0.6309, 0.9233], ["Ga", 0.1516, 0.2633, 0.0095], ["O", 0.9597, 0.7187, 0.4618], ["Ga", 0.017, 0.4018, 0.2078], ["O", 0.1533, 0.2719, 0.725], ["Ga", 0.8361, 0.4378, 0.6082], ["O", 0.8977, 0.3434, 0.7289], ["O", 0.3704, 0.2252, 0.3151], ["Ga", 0.4132, 0.3188, 0.4419], ["Sc", 0.6051, 0.4615, 0.9843], ["O", 0.093, 0.5079, 0.3045], ["O", 0.1276, 0.7601, 0.3173], ["O", 0.5311, 0.6729, 0.6326], ["O", 0.6793, 0.6032, 0.4271], ["O", 0.9975, 0.7389, 0.1332], ["Ga", 0.7579, 0.996, 0.252], ["O", 0.7545, 0.7913, 0.5818], ["O", 0.6298, 0.0165, 0.6477], ["O", 0.1487, 0.4988, 0.7722], ["O", 0.289, 0.9685, 0.907], ["O", 0.9197, 0.987, 0.5815], ["Ga", 0.4836, 0.9921, 0.1944], ["Ga", 0.4459, 0.526, 0.2769], ["Ga", 0.8638, 0.2513, 0.3874], ["Sc", 0.3124, 0.3593, 0.8163], ["Sc", 0.3919, 0.5869, 0.5773], ["N", 0.2151, 0.1041, 0.5104], ["O", 0.235, 0.6137, 0.4933], ["O", 0.3832, 0.2389, 0.6955], ["O", 0.6291, 0.2793, 0.0578], ["Ga", 0.6442, 0.4393, 0.4282], ["N", 0.8892, 0.3028, 0.2326], ["Ga", 0.2235, 0.8826, 0.2598], ["Ga", 0.3875, 0.0973, 0.9408], ["Sc", 0.4722, 0.6658, 0.8158], ["O", 0.0093, 0.5208, 0.1017], ["O", 0.2666, 0.7889, 0.1389], ["O", 0.1455, 0.6711, 0.9256], ["O", 0.2657, 0.3562, 0.5094], ["O", 0.5087, 0.1968, 0.5087], ["Ga", 0.3589, 0.4865, 0.0454], ["Ga", 0.6567, 0.839, 0.0301], ["O", 0.6581, 0.4524, 0.6013], ["Sc", 0.0338, 0.0223, 0.4468], ["O", 0.0899, 0.1095, 0.0284], ["Ga", 0.6787, 0.6465, 0.58], ["O", 0.7089, 0.6928, 0.0001], ["O", 0.4188, 0.4839, 0.716], ["O", 0.5099, 0.8385, 0.8348], ["O", 0.4209, 0.1061, 0.0956], ["O", 0.1348, 0.9553, 0.7381], ["Ga", 0.3526, 0.8729, 0.7884], ["O", 0.7634, 0.1233, 0.4324], ["N", 0.6277, 0.3213, 0.3086], ["O", 0.7252, 0.9138, 0.899], ["Ga", 0.4154, 0.7261, 0.124], ["Ga", 0.7399, 0.3359, 0.1795], ["O", 0.6287, 0.5744, 0.8287], ["O", 0.0707, 0.7062, 0.6493], ["Ga", 0.5768, 0.4441, 0.7378], ["O", 0.6547, 0.3531, 0.8393], ["O", 0.511, 0.8621, 0.0994], ["N", 0.6083, 0.0823, 0.247], ["O", 0.0084, 0.9079, 0.9515], ["O", 0.7899, 0.1617, 0.9211], ["Ga", 0.4896, 0.1172, 0.6648], ["Ga", 0.0554, 0.3891, 0.6981], ["O", 0.8728, 0.0829, 0.1542], ["Sc", 0.0244, 0.1459, 0.2044], ["Ga", 0.0228, 0.7571, 0.9764], ["Ga", 0.9146, 0.2322, 0.8458], ["Ga", 0.6165, 0.171, 0.3847], ["O", 0.0088, 0.1819, 0.39], ["N", 0.528, 0.1049, 0.8447], ["O", 0.0188, 0.3259, 0.9269], ["Sc", 0.5006, 0.2467, 0.18], ["Ga", 0.1238, 0.7316, 0.4914], ["O", 0.4381, 0.6296, 0.9954], ["O", 0.3631, 0.9608, 0.3049], ["Ga", 0.2325, 0.9743, 0.6057], ["O", 0.7405, 0.4747, 0.0974], ["N", 0.4668, 0.4753, 0.4295], ["O", 0.8952, 0.8132, 0.7599], ["O", 0.1469, 0.0259, 0.2818], ["O", 0.9044, 0.9461, 0.3435], ["Ga", 0.2829, 0.0962, 0.3614], ["Sc", 0.1446, 0.4688, 0.4571], ["O", 0.2818, 0.2163, 0.9216], ["O", 0.1616, 0.8859, 0.4951], ["O", 0.4443, 0.4069, 0.9255], ["Sc", 0.7494, 0.9534, 0.5178], ["O", 0.7704, 0.9019, 0.1189], ["O", 0.3809, 0.9817, 0.6687], ["Ga", 0.9098, 0.7302, 0.6157], ["Sc", 0.1446, 0.6385, 0.1887], ["Sc", 0.7812, 0.6929, 0.8371], ["O", 0.0084, 0.451, 0.5624], ["O", 0.219, 0.4304, 0.9846], ["O", 0.8202, 0.5952, 0.6665], ["O", 0.4742, 0.4268, 0.1492], ["N", 0.3199, 0.7214, 0.733]]}, "run_times": ["r²SCAN and HSE06 on the channel's crystal in our DFT code (8 atoms): 26 s on 16 vCPUs (Intel Xeon).", "melt, quench and vibrations of the glass with PET-MAD, 6 runs (119 atoms): 2,604 to 2,888 s each on 4 vCPUs (AMD EPYC).", "r²SCAN relaxation of the glass in our DFT code, 6 runs (119 atoms): 227 to 955 s each on 16 vCPUs (AMD EPYC, Intel Xeon).", "levels of the glass in our DFT code, once with HSE06 and twice with dielectric-dependent PBE0, 6 runs (119 atoms): 336 to 1,006 s each on 16 vCPUs (AMD EPYC, Intel Xeon).", "melt and quench of the insulator on the channel with PET-MAD, 10 runs (232 atoms): 1,165 to 1,618 s each on 16 vCPUs (AMD EPYC).", "r²SCAN relaxation of the stack in our DFT code, 10 runs (232 atoms): 124 to 445 s each on 16 vCPUs (AMD EPYC, Intel Xeon)."]}